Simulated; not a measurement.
{"formula": "Sc6Fe2Sn", "space_group": "Immm", "property": "magnetic ordering temperature, exchange couplings and magnons", "method": {"name": "r²SCAN linear response, with a classical Monte Carlo", "program": "The DFT code and UppASD 6.0.2"}, "notes": ["The spins are turned slightly, with all the electrons free to relax, and the energy is mapped on E = −Σ J e·e over pairs of unit vectors, so a positive J favours parallel spins.", "The response is on a k-mesh of 256 points, with 192 empty bands and a smearing of 0.1 eV.", "The Curie–Weiss temperature is much rougher than an ordering temperature, and can have the wrong sign where couplings compete.", "A coupling's neighbours are the number of such pairs that an atom of its first site has, on average.", "An element's sites are numbered as they come in the structure.", "The values leave out spin–orbit coupling.", "The remaining notes are on the crystal's structure and ground state.", "r²SCAN puts the magnetic metals Cr, Fe and Co too low in energy beside many of their compounds, so one that has been made can seem unstable, most of all where that element is among its competing phases.", "r²SCAN can give a metal moments that are too large, or that the real one lacks, and can choose the wrong order."], "caution": "Some of these results are doubtful; see the notes after them.", "values": {"curie_temperature_K": 371, "mean_field_temperature_K": 718, "curie_weiss_temperature_K": 696, "model_keeps_the_order": true, "magnon_bandwidth_meV": 328, "mean_spins_within_spheres_μB": {"Fe1": 2.13, "Fe2": 2.01}, "chief_couplings": [{"pair": "Fe2–Fe2", "distance_Å": 2.16, "neighbours": 1, "J_meV": 107.9}, {"pair": "Fe1–Fe1", "distance_Å": 2.21, "neighbours": 1, "J_meV": 68.1}, {"pair": "Fe1–Fe2", "distance_Å": 3.8, "neighbours": 2, "J_meV": 28.0}, {"pair": "Fe1–Fe2", "distance_Å": 5.7, "neighbours": 4, "J_meV": 4.4}, {"pair": "Fe1–Fe2", "distance_Å": 5.9, "neighbours": 2, "J_meV": 4.4}, {"pair": "Fe1–Fe2", "distance_Å": 7.23, "neighbours": 4, "J_meV": 1.9}]}, "structure": {"cell": {"a": 8.899, "b": 8.982, "c": 9.437}, "sites": [["Sc", "8l", 0, 0.2033, 0.1868], ["Sc", "8m", 0.2839, 0, 0.2384], ["Sc", "8n", 0.3114, 0.2835, 0], ["Fe", "4e", 0.1243, 0, 0], ["Fe", "4i", 0, 0, 0.3854], ["Sn", "2b", 0, 0.5, 0.5], ["Sn", "2d", 0.5, 0, 0.5]], "relaxed_in": "r²SCAN", "starting_structure": "a calculated one from the Alexandria database"}, "ground_state": {"method": "r²SCAN", "program": "dft", "energy_above_hull_meV_per_atom": 51, "magnetic_order": "ferromagnetic"}, "notes_on_the_results": {"notes": ["In this calculation it is a metal. The moments on Sc1 (0.26 μB), Sc2 (0.18 μB) and Sc3 (0.26 μB) count as induced, and not as spins.", "All of one atom's couplings add up to: Fe1 +155, Fe2 +208 meV. The model fades them out between 7 and 14 Å, and each sum is of the faded ones, though the chief couplings are given whole.", "In the model this order is stable against every small turn, so no spiral, canting or other order lies lower.", "The magnons are from linear spin-wave theory without anisotropy, and the stiffness D of ħω = Dq² is 996 meV Å², the geometric mean of three principal values that run from 690 to 2000. That is an exchange stiffness A of 3.1 pJ/m. The stiffness is for the crystal's own net moment, which is 0.36 times the sum of the model's spins. With the two so far apart, neither stiffness is given as a value. The higher magnons would be broadened by the electrons' spin flips."]}, "run_times": {"this_property": ["r²SCAN single point (18 atoms, 45 k-points, spin-polarised, light settings): 24 s on 4 vCPUs (AMD EPYC).", "r²SCAN single point with exchange couplings (18 atoms, 256 k-points, spin-polarised): 53 min on 16 vCPUs (AMD EPYC).", "UppASD, classical Heisenberg Monte Carlo temperature scan with the model's ground state and spin waves (4 spins and 238 couplings per cell, supercells of some thousands of spins): 16 s on 16 vCPUs (Intel Xeon).", "Together these used 14 vCPU-hours."]}}